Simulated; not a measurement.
{"formula": "CsKSiF6", "space_group": "P312", "property": "spin–orbit splittings at the band edges", "method": {"name": "r²SCAN with spin–orbit coupling", "program": "dft", "known_error": "In our tests on 11 semiconductors with no atom heavier than tellurium, r²SCAN's split-off energies were typically 5% under the measured ones (in Carrier and Wei, arXiv:cond-mat/0403409), while its gaps are usually too narrow, and its spin splittings have had only one test against measurement (Sakano et al., arXiv:1205.3005)."}, "notes": ["The bands, and so the gap, were made self-consistent with spin–orbit coupling, with no atom moved.", "The remaining notes are on the crystal's structure and ground state.", "The gap of a halide in r²SCAN is typically 25 to 35% too narrow, by our tests."], "structure": {"cell": {"a": 6.079, "c": 5.642}, "sites": [["Cs", "1a", 0, 0, 0], ["K", "1d", "1/3", "2/3", 0.5], ["Si", "1f", "2/3", "1/3", 0.5], ["F", "6l", 0.4383, 0.1043, 0.6735]], "relaxed_in": "r²SCAN", "starting_structure": "a calculated one from the Alexandria database"}, "values": {"r²SCAN_gap_without_the_coupling_eV": 7.2, "r²SCAN_gap_with_the_coupling_eV": 7.2, "valence_top_at": "Γ", "conduction_bottom_at": "Γ", "valence_spin_splitting_meV": 0, "valence_spin_splitting_coefficient_α_eV_Å": "under 0.05", "conduction_spin_splitting_meV": 0, "conduction_spin_splitting_coefficient_α_eV_Å": "under 0.05"}, "ground_state": {"method": "r²SCAN", "program": "dft", "energy_above_hull_meV_per_atom": 60, "magnetic_order": "none"}, "notes_on_the_results": {"notes": ["Without the coupling, the valence edge at Γ has three levels within 56 meV. With it, the second pair of levels there lies 45 meV lower than the first, and the third 72 meV lower. The closest fit to one threefold level has a split-off energy of 33 meV. That doesn't count as a value, since unrelated levels can fit so small an energy by chance.", "Without the coupling, the conduction edge isn't a threefold level that lies clear of the other bands, so it gets no split-off energy.", "Spins at the valence edge: the band's two branches lie within 1 meV of each other. Near Γ they have no splitting that is linear in k, or one with a coefficient under 0.05 eV Å.", "Spins at the conduction edge: the band's two branches lie within 1 meV of each other. Near Γ they have no splitting that is linear in k, or one with a coefficient under 0.05 eV Å."]}, "run_times": {"this_property": ["r²SCAN+SOC single point with band energies (9 atoms, 4×4×4 k-mesh, with a search for the band edges over many further k-points): 24 s on 16 vCPUs (Intel Xeon)."]}}